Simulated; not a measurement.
{"what": "the Al 2p and O 1s XPS lines at a defect", "defect": "a vacancy of O", "place": "5.2 Å into the amorphous Al₂O₃ from interface 2, amorphous ZrO₂ over amorphous Al₂O₃", "stack": "amorphous ZrO₂ on amorphous Al₂O₃", "series": ["XPS lines: the O vacancy in a stack of amorphous ZrO₂ on amorphous Al₂O₃, by its depth at interface 2, amorphous ZrO₂ over amorphous Al₂O₃"], "model": "The clean cell has 250 atoms and is 11.0 × 11.0 Å in the plane. It repeats 12 Å of amorphous ZrO₂ and 11 Å of amorphous Al₂O₃, with no vacuum. The periodic stack has 12 Å of amorphous ZrO₂ and 11 Å of amorphous Al₂O₃, with two abrupt interfaces and no hydrogen. Both glasses were melted and quenched together, with walls to keep their cations from mixing, on the learned potential NEP89, and then annealed on the learned potential PET-MAD, while a restraint kept the layers from polarising along the normal. This one was chosen from 8 that r²SCAN relaxed, by their energies, gaps, built-in fields and odd coordinations. It was made with Hf, of which Zr then replaced all. r²SCAN aged it by keeping whichever of 294 local disturbances lowered it, and relaxed its atoms and its period at a fixed area. The glass rearranged a little on that replacement, with atoms moving by up to 1.3 Å. It is one model of many possible local structures.", "method": "XPS binding energies by ΔSCF in VASP 6.6.1, with plane waves to 420 eV and PAW potentials, in the screened hybrid HSE06, the meta-GGA r²SCAN and the GGA PBEsol, each self-consistent. A binding energy is the total energy with one core electron taken from one atom, less the ground state's, with the atoms held. The valence electrons relax about the hole. The hole is spherical and has no spin, and the other core electrons are frozen, so there are no multiplets, spin–orbit splittings, satellites or widths. The structures were relaxed beforehand in our DFT code's HSE06. The runs have the one k-point (¼, ¼, ¼). The electron leaves the cell, and the hole's periodic images are removed by this study's own solution of Komsa and Pasquarello's model, with the layers' calculated optical permittivities. That leaves a lone hole at its nearest interface, with the thick layer on each side going on for ever, and with any layer of under 8.5 Å between them as it is. No layer has free carriers. The defect has the lowest form that a search found near its site, from starts that were built by rule or proposed by learned potentials. It's named as it was built, and its bonds show what it became. Only a few of the added and near atoms have a hole. Most near ones were picked for a bond to an added atom or for the largest change of their potential in our DFT code, so they aren't typical. Each charge has the spin that a search for lower electronic states found in our DFT code, and keeps it with the hole. Of the charges that stayed at the defect, those given are up to three that HSE06 has lowest as the Fermi level crosses the gap of amorphous ZrO₂, with the one at its top, and the neutral one of a bare O vacancy. None under −4 was tried, and those over +4 only for some impurities and added protons. The defect's own images are removed by that model too, with static permittivities, and its cell is lined up with the clean stack at the far atoms. The PAW files are Al_GW, O and Zr_sv. VASP's warning from BRMIX comes once, as a charged cell's run starts from neutral atoms' densities, and is harmless there. Where mixing didn't settle, a run went on by direct minimisation, and any error from FEXCP is that first try's.", "known_errors": "Against measurements, this study's HSE06 values (r²SCAN's at metals) were off on average by 0.32 eV (28.4%) in 55 shifts of atoms at interfaces or defects (with the right sign in 50 of the 51 of 0.3 eV or more), 0.33 eV (12.1%) in 16 shifts between layers (with the right sign in 16 of the 16 of 0.3 eV or more) and 0.42 eV (42% of a typical shift of 1 eV) in 38 lines counted from another element's or from a metal's Fermi level. Our marks are 25% with nine right signs in ten for each of the first two groups, and 0.5 eV for the third. By those, the first misses. Without GeO₂'s values, whose miss led us to change Ge's PAW file, the first group was 0.29 eV (26.6%) off, and the first misses. 49 more measured values have no calculated one. A measured peak's assignment to a bonding is itself often inferred, and some were measured on another shell, as Ga's and Ge's 3d. Of the shifts in the first two groups, O's 12 were 0.50 eV (32.1%) off. As a test of the frozen core, HSE06's shifts between gas molecules were set against all-electron ΔSCF in PySCF: Al 2p was, on average over 2 shifts, 0.15 eV (12%) off; O 1s was, on average over 15 shifts, 0.02 eV (1%) off. In r²SCAN, a cell of twice the area moved six shifts in three clean stacks by up to 0.04 eV (4% of a shift of 1 eV), and a 4 × 4 mesh of k-points by up to 0.01. A shift between two layers includes this model's interface dipole. Its error can only be judged from the band offsets, which have the functional's own error too. Over this study's defects the size checks average 0.02, 0.03 and 0.07 eV at charges 0, ±1 and ±2 (about 9, 3 and 6% of the initial-state changes), though far-reaching forms have none. At ±3 and ±4, where few have one, the correction for the defect's images averages 0.4 eV (25%). No higher charge has one, so those are the least sure. ", "notes": ["With the defect in charge +2, 8 bonds beyond the defect's own atoms have formed or broken, so the changes include a rearrangement of the stack; in a cell of twice the area, where it may have relaxed to another form, the potential at these atoms differs by up to 0.88 eV in our DFT code's HSE06."], "conventions": "A shift is positive where the binding energy is higher, and counts from a layer's mean line in the clean stack: Al 2p from that of the amorphous Al₂O₃ and O 1s from that of the amorphous ZrO₂. A mean line is that of the layer's regular inner atoms, with their mean initial state and the mean screening of up to three of them. A shift's initial-state part is that of the core's Kohn–Sham level in the ground state, and its final-state part is the rest, which comes from how the hole is screened. Each binding energy is calculated as a difference from the same line in a gas, and put on an absolute scale by the measured Al 2p at 79.33 eV in Al(C₅H₇O₂)₃ (as given in Schaaf, Lawrence Berkeley Laboratory preprint LBL-4176, 1975, on an old scale that is probably about 0.2 eV low) and O 1s at 539.9 eV in H₂O (as given in Huang, J. Chem. Theory Comput., 20, 7990, 2024). A shift uses no measured value. The valence edge of amorphous ZrO₂ is its bulk's, at the layer's middle in the clean stack, in each functional's own bands, and a crystal's includes spin–orbit coupling. Its distance from this cell's last filled level is our DFT code's, with r²SCAN's for PBEsol. A measurement from the Fermi level is higher by that level's height over the edge. An IAO charge is an atom's charge in our DFT code's intrinsic atomic orbitals, in HSE06, without the hole. Atoms keep their numbers in the clean stack. A depth counts from the plane that divides two layers, which an interface's own atoms can lie on either side of. Interface 1 is amorphous ZrO₂ under amorphous Al₂O₃. Interface 2 is amorphous ZrO₂ over amorphous Al₂O₃. Added atoms follow the last. A change is an atom's binding energy with the defect, less its own in the clean stack. Places in Å count from the defect's centre, with z across the layers. A size check is what a cell of twice the area, relaxed again, would add to a line's initial-state part, going by the potential at that atom in our DFT code's HSE06. The values don't include it.", "mean_lines_of_the_clean_stack": [{"line": "O 1s", "layer": "amorphous ZrO₂", "inner_atoms": 39, "of_which_a_hole_counts_in_the_mean": 3, "shift_eV": "the zero", "O 1s binding energy from the valence edge of amorphous ZrO₂, eV": {"HSE06": 527.23, "r²SCAN": 527.95, "PBEsol": 528.38}, "standard_deviation_of_their_initial_state_shifts_in_PBEsol_eV": 0.19, "slope_of_the_layer's_initial_state_shifts_along_z_in_PBEsol_eV_per_nm": -0.05, "part of the line that is screening by the other layers, in the continuum model, eV": 0.04}, {"line": "Al 2p", "layer": "amorphous Al₂O₃", "inner_atoms": 23, "of_which_a_hole_counts_in_the_mean": 3, "shift_eV": "the zero", "Al 2p binding energy from the valence edge of amorphous ZrO₂, eV": {"HSE06": 71.8, "r²SCAN": 72.52, "PBEsol": 72.81}, "standard_deviation_of_their_initial_state_shifts_in_PBEsol_eV": 0.24, "slope_of_the_layer's_initial_state_shifts_along_z_in_PBEsol_eV_per_nm": -0.32, "part of the line that is screening by the other layers, in the continuum model, eV": -0.06}, {"line": "O 1s", "layer": "amorphous Al₂O₃", "inner_atoms": 39, "of_which_a_hole_counts_in_the_mean": 3, "shift_eV": {"HSE06": 0.86, "r²SCAN": 0.94, "PBEsol": 0.85}, "O 1s binding energy from the valence edge of amorphous ZrO₂, eV": {"HSE06": 528.09, "r²SCAN": 528.88, "PBEsol": 529.23}, "standard_deviation_of_their_initial_state_shifts_in_PBEsol_eV": 0.44, "slope_of_the_layer's_initial_state_shifts_along_z_in_PBEsol_eV_per_nm": -0.32, "part of the line that is screening by the other layers, in the continuum model, eV": -0.08}], "the_same_atoms_in_the_clean_stack": [{"atom": "Al164", "place": "4.7 Å into the amorphous Al₂O₃ from interface 2", "bonds_angstrom": {"O185": 1.717, "O182": 1.742, "O80": 1.779, "O186": 1.78}, "iao_charge": 1.37, "Al 2p shift, eV": {"HSE06": -0.11, "r²SCAN": -0.13, "PBEsol": -0.1}, "parts_of_PBEsol's_shift_eV": {"initial_state": -0.12, "final_state": 0.02}}, {"atom": "O217", "place": "3.4 Å into the amorphous Al₂O₃ from interface 2", "bonds_angstrom": {"Al136": 1.775, "Al150": 1.778, "Al137": 1.811}, "bond_angles_degrees": [105, 114, 139], "iao_charge": -0.91, "O 1s shift, eV": {"HSE06": 0.85, "r²SCAN": 0.91, "PBEsol": 0.84}, "parts_of_PBEsol's_shift_eV": {"initial_state": -0.48, "final_state": 1.32}}, {"atom": "O119", "place": "4.7 Å into the amorphous Al₂O₃ from interface 1", "bonds_angstrom": {"Al153": 1.74, "Al152": 1.771}, "bond_angles_degrees": [112], "iao_charge": -0.91, "O 1s shift, eV": {"HSE06": 0.3, "r²SCAN": 0.38, "PBEsol": 0.34}, "parts_of_PBEsol's_shift_eV": {"initial_state": -0.63, "final_state": 0.97}}, {"atom": "O218", "place": "3.9 Å into the amorphous Al₂O₃ from interface 1", "bonds_angstrom": {"Al172": 1.784, "Al169": 1.793, "Al146": 1.836}, "bond_angles_degrees": [104, 117, 130], "iao_charge": -0.9, "O 1s shift, eV": {"HSE06": 0.75, "r²SCAN": 0.81, "PBEsol": 0.74}, "parts_of_PBEsol's_shift_eV": {"initial_state": -0.53, "final_state": 1.27}}], "with_the_defect": [{"charge": "+2", "net_spin_moment_mu_B": 0, "Fermi levels at which our DFT code's HSE06 has it lowest of the charges that stayed at the defect, in eV over the valence edge of amorphous ZrO₂ where that layer comes nearest, in a gap of 5.06 eV": [0.0, 3.79], "place": "5.2 Å into the amorphous Al₂O₃ from interface 2", "new_bonds_angstrom": {"O76–Al146": 1.97, "O109–Al170": 2.02, "O115–Al168": 1.99, "O119–Al149": 1.84, "Al138–O224": 1.82, "Al164–O217": 1.85}, "broken_bonds_angstrom": {"Zr7–O109": 3.15, "O76–Al138": 3.71, "Al138–O183": 2.77, "Al149–O224": 2.37}, "atoms_with_a_hole": [{"atom": "Al164", "which": "2.7 Å from the defect's centre", "place": "4.4 Å into the amorphous Al₂O₃ from interface 2", "bonds_angstrom": {"O182": 1.705, "O80": 1.741, "O186": 1.748, "O217": 1.849}, "iao_charge": 1.38, "Al 2p shift, eV": {"HSE06": 1.27, "r²SCAN": 1.22, "PBEsol": 1.17}, "parts_of_PBEsol's_shift_eV": {"initial_state": 1.19, "final_state": -0.02}, "change_eV": {"HSE06": 1.38, "r²SCAN": 1.36, "PBEsol": 1.27}, "parts_of_PBEsol's_change_eV": {"initial_state": 1.31, "final_state": -0.04}, "size_check_eV": -0.19}, {"atom": "O217", "which": "4.5 Å from the defect's centre", "place": "3.5 Å into the amorphous Al₂O₃ from interface 2", "bonds_angstrom": {"Al164": 1.849, "Al137": 1.901, "Al150": 1.907, "Al136": 1.909}, "iao_charge": -0.86, "O 1s shift, eV": {"HSE06": 2.8, "r²SCAN": 2.83, "PBEsol": 2.67}, "parts_of_PBEsol's_shift_eV": {"initial_state": 1.45, "final_state": 1.22}, "change_eV": {"HSE06": 1.95, "r²SCAN": 1.92, "PBEsol": 1.83}, "parts_of_PBEsol's_change_eV": {"initial_state": 1.93, "final_state": -0.1}, "size_check_eV": -0.12}, {"atom": "O119", "which": "3.4 Å from the defect's centre", "place": "4.6 Å into the amorphous Al₂O₃ from interface 1", "bonds_angstrom": {"Al153": 1.776, "Al149": 1.837, "Al152": 1.839}, "bond_angles_degrees": [110, 114, 133], "iao_charge": -0.89, "O 1s shift, eV": {"HSE06": 2.07, "r²SCAN": 2.12, "PBEsol": 1.98}, "parts_of_PBEsol's_shift_eV": {"initial_state": 0.76, "final_state": 1.22}, "change_eV": {"HSE06": 1.76, "r²SCAN": 1.74, "PBEsol": 1.64}, "parts_of_PBEsol's_change_eV": {"initial_state": 1.39, "final_state": 0.25}, "size_check_eV": -0.88}, {"atom": "O218", "which": "2.6 Å from the defect's centre", "place": "3.8 Å into the amorphous Al₂O₃ from interface 1", "bonds_angstrom": {"Al172": 1.766, "Al146": 1.791, "Al169": 1.838}, "bond_angles_degrees": [99, 105, 130], "iao_charge": -0.91, "O 1s shift, eV": {"HSE06": 1.32, "r²SCAN": 1.35, "PBEsol": 1.27}, "parts_of_PBEsol's_shift_eV": {"initial_state": -0.01, "final_state": 1.28}, "change_eV": {"HSE06": 0.57, "r²SCAN": 0.55, "PBEsol": 0.53}, "parts_of_PBEsol's_change_eV": {"initial_state": 0.52, "final_state": 0.01}, "size_check_eV": -0.08}], "near_atoms_angstrom": {"O76": [0.08, 1.44, -0.43], "Al139": [-0.33, 1.43, 1.24], "Al146": [1.46, 0.46, -1.45], "O174": [0.71, 0.49, 2.29], "O211": [2.44, -0.51, -0.26], "O218": [0.02, 0.44, -2.51], "Al164": [-1.35, -2.17, 0.76], "O186": [-1.32, -2.15, -0.99], "O182": [0.03, -2.14, 1.76], "O112": [-2.14, 1.57, 1.27], "Al169": [-0.73, 2.04, -2.01], "O80": [-2.53, -1.16, 1.55], "O119": [1.36, -2.63, -1.64], "Al135": [0.94, -1.24, 3.02], "Al153": [2.62, -2.3, -0.43], "O115": [2.35, 1.92, -1.82], "Al166": [-3.37, 0.32, 1.07], "O217": [-1.92, -3.66, 1.7]}, "PBEsol's initial-state changes of the near atoms' lines, with no hole, eV": {"O76 1s": 1.48, "Al139 2p": 0.64, "Al146 2p": 0.93, "O174 1s": 1.15, "O211 1s": 1.38, "O218 1s": 0.52, "Al164 2p": 1.31, "O186 1s": 1.23, "O182 1s": 0.87, "O112 1s": 1.11, "Al169 2p": 1.44, "O80 1s": 0.91, "O119 1s": 1.39, "Al135 2p": 0.55, "Al153 2p": 1.19, "O115 1s": 1.25, "Al166 2p": 0.6}}, {"charge": "0", "net_spin_moment_mu_B": 0, "Fermi levels at which our DFT code's HSE06 has it lowest of the charges that stayed at the defect, in eV over the valence edge of amorphous ZrO₂ where that layer comes nearest, in a gap of 5.06 eV": [3.81, 5.06], "place": "5.2 Å into the amorphous Al₂O₃ from interface 2", "new_bonds_angstrom": {"O115–Al168": 2.08, "Al139–Al164": 2.62}, "atoms_with_a_hole": [{"atom": "Al164", "which": "1.5 Å from the defect's centre", "place": "4.7 Å into the amorphous Al₂O₃ from interface 2", "bonds_angstrom": {"O182": 1.791, "O80": 1.841, "O186": 1.842, "Al139": 2.617}, "iao_charge": 0.87, "Al 2p shift, eV": {"HSE06": -1.25, "r²SCAN": -1.3, "PBEsol": -1.09}, "parts_of_PBEsol's_shift_eV": {"initial_state": -0.48, "final_state": -0.61}, "change_eV": {"HSE06": -1.14, "r²SCAN": -1.17, "PBEsol": -0.99}, "parts_of_PBEsol's_change_eV": {"initial_state": -0.36, "final_state": -0.63}, "size_check_eV": -0.07}, {"atom": "O217", "which": "4.7 Å from the defect's centre", "place": "3.4 Å into the amorphous Al₂O₃ from interface 2", "bonds_angstrom": {"Al150": 1.766, "Al136": 1.773, "Al137": 1.797}, "bond_angles_degrees": [106, 113, 140], "iao_charge": -0.91, "O 1s shift, eV": {"HSE06": 0.74, "r²SCAN": 0.8, "PBEsol": 0.74}, "parts_of_PBEsol's_shift_eV": {"initial_state": -0.61, "final_state": 1.35}, "change_eV": {"HSE06": -0.11, "r²SCAN": -0.1, "PBEsol": -0.1}, "parts_of_PBEsol's_change_eV": {"initial_state": -0.13, "final_state": 0.03}, "size_check_eV": -0.05}, {"atom": "O119", "which": "3.3 Å from the defect's centre", "place": "4.7 Å into the amorphous Al₂O₃ from interface 1", "bonds_angstrom": {"Al153": 1.726, "Al152": 1.76}, "bond_angles_degrees": [115], "iao_charge": -0.92, "O 1s shift, eV": {"HSE06": 0.25, "r²SCAN": 0.33, "PBEsol": 0.28}, "parts_of_PBEsol's_shift_eV": {"initial_state": -0.65, "final_state": 0.93}, "change_eV": {"HSE06": -0.05, "r²SCAN": -0.05, "PBEsol": -0.06}, "parts_of_PBEsol's_change_eV": {"initial_state": -0.01, "final_state": -0.05}, "size_check_eV": -0.08}, {"atom": "O218", "which": "2.4 Å from the defect's centre", "place": "3.9 Å into the amorphous Al₂O₃ from interface 1", "bonds_angstrom": {"Al146": 1.806, "Al172": 1.808, "Al169": 1.835}, "bond_angles_degrees": [98, 117, 122], "iao_charge": -0.89, "O 1s shift, eV": {"HSE06": 0.98, "r²SCAN": 1.02, "PBEsol": 0.95}, "parts_of_PBEsol's_shift_eV": {"initial_state": -0.12, "final_state": 1.07}, "change_eV": {"HSE06": 0.23, "r²SCAN": 0.21, "PBEsol": 0.2}, "parts_of_PBEsol's_change_eV": {"initial_state": 0.41, "final_state": -0.21}, "size_check_eV": -0.01}], "near_atoms_angstrom": {"Al164": [-0.83, -1.17, 0.49], "Al139": [-0.4, 1.35, 1.06], "Al146": [1.58, 0.27, -1.49], "O218": [0.02, 0.54, -2.36], "O76": [-0.44, 2.37, -0.45], "O174": [0.76, 0.55, 2.34], "O211": [2.57, -0.54, -0.22], "O186": [-1.33, -2.1, -1.02], "O182": [0.01, -2.11, 1.76], "O80": [-2.38, -1.09, 1.47], "O112": [-2.23, 1.63, 1.37], "Al169": [-0.78, 2.17, -2.15], "O119": [1.44, -2.6, -1.55], "Al135": [0.95, -1.2, 2.99], "O115": [2.31, 1.85, -1.73], "Al166": [-3.32, 0.32, 1.03], "Al153": [2.67, -2.33, -0.36], "O217": [-1.89, -3.87, 1.81]}, "PBEsol's initial-state changes of the near atoms' lines, with no hole, eV": {"Al164 2p": -0.36, "Al139 2p": -0.15, "Al146 2p": 0.67, "O218 1s": 0.41, "O76 1s": 0.26, "O174 1s": 0.1, "O211 1s": 0.77, "O186 1s": -0.16, "O182 1s": -0.13, "O80 1s": -0.35, "O112 1s": -0.1, "Al169 2p": 0.29, "O119 1s": -0.01, "Al135 2p": -0.04, "O115 1s": 0.9, "Al166 2p": -0.16, "Al153 2p": 0.32}}], "agreement_of_the_functionals_on_the_changes": {"margin": 0.1, "all methods": {"on_each_atom's_sign": {"agree": 6, "disagree": 0, "too_close_to_tell": 2}, "on_each_pair's_order": {"agree": 27, "disagree": 0, "too_close_to_tell": 1}}, "r²SCAN against HSE06": {"on_each_atom's_sign": {"agree": 6, "disagree": 0, "too_close_to_tell": 2}, "on_each_pair's_order": {"agree": 27, "disagree": 0, "too_close_to_tell": 1}, "mean_difference": -0.0162, "mean_absolute_difference_as_percent_of_the_mean_size": 2.1, "mean_absolute_difference_in_changes_between_atoms_as_percent_of_their_mean_size": 1.2}, "PBEsol against HSE06": {"on_each_atom's_sign": {"agree": 6, "disagree": 0, "too_close_to_tell": 2}, "on_each_pair's_order": {"agree": 27, "disagree": 0, "too_close_to_tell": 1}, "mean_difference": -0.0337, "mean_absolute_difference_as_percent_of_the_mean_size": 8.2, "mean_absolute_difference_in_changes_between_atoms_as_percent_of_their_mean_size": 8.0}}, "median minutes for one hole on 32 CPUs, with each functional starting from the last one's orbitals": {"PBEsol": 3.0, "r²SCAN": 3.9, "HSE06": 24.9}, "run_times": ["single points of the ground state in VASP, in PBEsol, then r²SCAN, then HSE06, 3 runs (249 to 250 atoms): 2,434 to 3,279 s each on 32 vCPUs (AMD EPYC, Intel Xeon).", "single points with a core hole in VASP, in PBEsol, then r²SCAN, then HSE06, 20 runs (249 to 250 atoms): 1,366 to 4,388 s each on 32 vCPUs (AMD EPYC, Intel Xeon)."]}